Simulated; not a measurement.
{"formula": "Y3PdAl3Si2", "space_group": "P-62m", "property": "plasma frequency and Fermi velocity", "method": {"name": "r²SCAN", "program": "The DFT code and BoltzTraP2 26.3.1", "known_error": "In our tests on 28 metals, its plasma frequencies missed the measured ones by 13% in the median and were mostly too high, most of all in the magnets Fe and FeSn, at 1.7 and 2.6 times the measured."}, "notes": ["BoltzTraP2 interpolated the bands from 126 irreducible k-points. The sums over the Fermi surface are at 300 K, without spin–orbit coupling. The plasma frequency is Drude's, unscreened. All electrons are taken to have one mean free path λ, which isn't calculated. Correlations that make electrons heavier are left out."], "structure": {"cell": {"a": 6.884, "c": 4.252}, "sites": [["Y", "3f", 0.4174, 0, 0], ["Pd", "1a", 0, 0, 0], ["Al", "3g", 0.7632, 0, 0.5], ["Si", "2d", "1/3", "2/3", 0.5]], "relaxed_in": "r²SCAN", "starting_structure": "a calculated one from the Open Quantum Materials Database"}, "values": {"plasma_frequency_eV": 3.08, "rms_fermi_velocity_1e5_m_per_s": 4.38, "resistivity_times_mean_free_path_1e-16_ohm_m2": 24.3, "lowest_plasma_frequency_eV": 2.71, "highest_plasma_frequency_eV": 3.26, "resistivity_times_mean_free_path_along_best_axis_1e-16_ohm_m2": 21.8, "resistivity_times_mean_free_path_along_worst_axis_1e-16_ohm_m2": 31.6}, "ground_state": {"method": "r²SCAN", "program": "dft", "energy_above_hull_meV_per_atom": 0, "magnetic_order": "none"}, "notes_on_the_results": {"notes": ["The plasma frequency is 3.26 eV in the ab plane and 2.71 along c, with a root mean square of 3.08. On their own k-mesh, these sums have 0.37 states per eV and atom at the Fermi level.", "The resistivity times λ is 21.8 × 10⁻¹⁶ Ω m² in the ab plane and 31.6 along c, with a harmonic mean of 24.3."]}, "run_times": {"this_property": ["r²SCAN single point with band energies (9 atoms, 324 k-points, bands at 48 k-points): 21 s on 4 vCPUs (AMD EPYC).", "r²SCAN single point with band energies, 2 runs (9 atoms, 324 k-points): 11 s (bands at 126 k-points) and 15 s (bands at 320 k-points) on 16 vCPUs (AMD EPYC).", "BoltzTraP2, band interpolation and Boltzmann transport, 2 runs (9 atoms, 5 bands): 5 s (48 irreducible k-points) and 5 s (126 irreducible k-points) on 4 vCPUs (AMD EPYC).", "Together these used 9.0 vCPU-minutes."]}}